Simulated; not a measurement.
{"formula": "Mg6AgAu5", "space_group": "Cmmm", "property": "electric field gradients and quadrupole couplings", "method": {"name": "r²SCAN", "program": "dft", "known_error": "In our tests on 74 crystals, 83 quadrupole couplings of various elements lay typically 10% from the measured ones, and within 25% four times in five, though small ones can be far off."}, "notes": ["Spin–orbit coupling is left out, which can move the gradients at and beside Au. In our tests it moved some heavy elements' by next to nothing, and Bi's in Bi₂Se₃ by over half."], "caution": "Some of these results are doubtful; see the notes after them.", "values": {"sites": null}, "structure": {"cell": {"a": 4.649, "b": 13.975, "c": 6.488}, "sites": [["Mg", "4k", 0, 0, 0.2569], ["Mg", "8n", 0, 0.3312, 0.2494], ["Ag", "2b", 0.5, 0, 0], ["Au", "2c", 0.5, 0, 0.5], ["Au", "4i", 0, 0.1604, 0], ["Au", "4j", 0, 0.1684, 0.5]], "relaxed_in": "r²SCAN", "starting_structure": "a calculated one from the Alexandria database"}, "ground_state": {"method": "r²SCAN", "program": "dft", "energy_above_hull_meV_per_atom": 1, "magnetic_order": "none"}, "notes_on_the_results": {"notes": ["The gradients are for atoms at rest. Vzz is the tensor's principal value of largest size, in 10²¹ V/m², and η its asymmetry. C_Q is the size of eQVzz/h, for ¹⁹⁷Au, which has spin 3/2 and Q = +547 mb (Stone, IAEA, INDC(NDS)-0833, 2021). A site's number counts its element's sites in the structure's order. None is given as a value, since a gradient at Au didn't settle.", "The gradient at Au1 didn't settle, since its Vzz of about −3.84 changes by 1.44 on a coarser mesh of k-points.", "The gradient at Au2 didn't settle, since its Vzz of about +0.91 changes by 1.63 on a coarser mesh of k-points.", "The gradient at Au3 didn't settle, since its Vzz of about −0.65 changes by 1.24 on a coarser mesh of k-points.", "Vzz at other sites: Mg1 +0.20, Mg2 +0.16, Ag +0.34. Vzz at Ag is unsure, since it changes much with the k-points.", "At another element's site that isn't called unsure, a coarser mesh of k-points may change the gradient by up to a quarter, or by 0.04 × 10²¹ V/m² where it is small."]}, "run_times": {"this_property": ["r²SCAN single point with electric field gradients, 2 runs (12 atoms, 800 eV cutoff): 26 s (432 k-points) and 43 s (900 k-points) on 16 vCPUs (AMD EPYC)."]}}